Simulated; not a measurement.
{"formula": "CrFe3Ni12", "space_group": "P4/mmm", "property": "magnetic ground state among collinear orders", "method": {"name": "r²SCAN", "program": "dft", "known_error": "On metals of V to Ni other than oxides and halides in our tests, it told rightly whether a magnet has a net moment or is an antiferromagnet in 82 of 96, made strong magnets' net moments 14% too large on average, and gave moments to 13 of 22 that have no magnetic order. Its competing phases and elements may have used any of our builds. Put on one zero, their energies agreed within 0.13 meV per atom in nine of ten, but about one magnetic run in fifty ended in another state."}, "notes": ["The moments are spins alone, and a site's is that within a sphere whose radius is about 0.4 of its atom's shortest bond.", "A label such as Fe1 counts that element's sites, in the structure's order.", "Moments that are too large can reverse the polarisation's sign, as they do in iron.", "r²SCAN puts the magnetic metals Cr, Fe and Co too low in energy beside many of their compounds, so one that has been made can seem unstable, most of all where that element is among its competing phases.", "In our tests r²SCAN made most magnetic metals' net moments too large, a few by over half. A weak moment can be several times too large, and even a large one may not be real."], "caution": "Some of these results are doubtful; see the notes after them.", "structure": {"cell": {"a": 3.524, "c": 14.078}, "sites": [["Cr", "1a", 0, 0, 0], ["Fe", "1b", 0, 0, 0.5], ["Fe", "2g", 0, 0, 0.2505], ["Ni", "1c", 0.5, 0.5, 0], ["Ni", "1d", 0.5, 0.5, 0.5], ["Ni", "2h", 0.5, 0.5, 0.252], ["Ni", "4i", 0, 0.5, 0.1283], ["Ni", "4i", 0, 0.5, 0.3758]], "relaxed_in": "r²SCAN", "starting_structure": "a calculated one from the Alexandria database"}, "values": {"magnetic_order": "ferromagnetic", "kind_of_order_is_decided_in_this_method": true, "net_moment_μB_per_formula_unit": 20.39, "magnetisation_T": 1.36, "site_moments_μB": {"Cr": 2.71, "Fe1": 3.2, "Fe2": 3.19, "Ni1": 0.64, "Ni2": 0.76, "Ni3": 0.78, "Ni4": 0.73, "Ni5": 0.8}, "spin_polarisation_at_fermi_level_percent": -6, "list_of_orders": [{"order": "parallel spins", "energy_meV_per_magnetic_atom": 0}, {"order": "Cr opposed to Fe (spins opposed in none of the Fe1–Fe2 pairs at 3.52 Å, none of the Cr–Cr pairs at 3.52 Å and all of the Cr–Fe2 pairs at 3.53 Å)", "energy_meV_per_magnetic_atom": 20}, {"order": "spins opposed in all of the Fe1–Fe2 pairs at 3.52 Å, none of the Cr–Cr pairs at 3.52 Å and none of the Cr–Fe2 pairs at 3.53 Å", "energy_meV_per_magnetic_atom": 54}]}, "ground_state": {"method": "r²SCAN", "program": "dft", "energy_above_hull_meV_per_atom": 7}, "notes_on_the_results": {"notes": ["By their coarse meshes of k-points, the list's energies can be several meV off.", "The polarisation is averaged over about 0.1 eV, and is negative since it favours the minority spin.", "This is the lowest state found from 15 collinear starts. The list's distances and energies, per Cr or Fe or Ni atom, are from rougher runs with fewer k-points, on the structure relaxed from parallel spins. With the two compared states relaxed and with the full k-points, the best other state lies 19.8 meV per Cr or Fe or Ni atom higher. The list leaves out further states, from +69 up."]}}